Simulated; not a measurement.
{"material": "amorphous Si₀.₇P₀.₃O₂.₁₅ on monolayer WSe₂", "family": "amorphous insulators on monolayer channels", "design": {"channel": "WSe2", "host": "Si", "guest": "P", "share": 0.3, "nitrogen": 0}, "what": "one cell of amorphous Si₀.₇P₀.₃O₂.₁₅", "formula": "O73P10Si24", "method": "Quenched from the melt with the learned potential PET-MAD, which also gave the vibrations, and relaxed with its cell in r²SCAN (our DFT code). The gap with vibrations is from one snapshot, so its difference from the gap at rest is noisy. A gap is at Γ. It passes over one filled level for every 20 anions, and up to as many empty ones that are spread over fewer than ten atoms. The optical permittivity is from r²SCAN in VASP.", "check_against_measurements": {"summary": "This method failed its check, against 20 barriers for holes by photoemission on MoS₂ and WS₂ of one or more layers. A change of insulator was 1.31 eV off (root mean square), where 0.5 was allowed and predicting no change gives 1.28. The values were 1.0 eV off, and the worst, one each of TiO₂ and ZnO, 2.5 eV. Three changes of channel on silica were 0.95 eV off, against 0.57. Six conduction edges by internal photoemission were from 0.4 eV too low to 1.4 eV too high. These figures are from before hydrogen was tethered to the anions in the melt. The channel's gap, which the barrier for electrons subtracts, is unchecked, as are the density, the permittivity and the bonds.", "properties": {}}, "caveats": ["By our own rule, a cell is partly crystallised if its cations' strongest Bragg peak is over half a perfect crystal's. Glassy ones have 0.15 to 0.4 of it, and some lie between.", "The hybrid's gaps of these glasses can miss those of real films by about 2 eV either way. Silica's is 9.9 eV against a measured 8.9 (Afanas'ev and Stesmans, 2000)."], "quench_ps": 13.8, "partly_crystallised": false, "density_g_cm3": 1.923, "optical_permittivity_zz": 1.952, "gap_ev": {"r2scan": 5.612, "hse06": 6.71, "dielectric_dependent_pbe0": 10.198, "dielectric_dependent_pbe0_with_vibrations": 9.438}, "cations": {"P": {"anions_around": 4.0, "median_bond_angstrom": 1.564}, "Si": {"anions_around": 4.0, "median_bond_angstrom": 1.617}}, "largest_force_left_ev_angstrom": 0.045, "structure_from_learned_potential": {"lattice_angstrom": [[12.295, 0.0, 0.0], [0.0, 12.295, 0.0], [0.0, 0.0, 12.295]], "sites_fractional": [["O", 0.0108, 0.9964, 0.7683], ["O", 0.7595, 0.3836, 0.6855], ["O", 0.6633, 0.8667, 0.0883], ["O", 0.5104, 0.0859, 0.0109], ["O", 0.3875, 0.4975, 0.766], ["O", 0.6394, 0.0022, 0.8647], ["Si", 0.1457, 0.2434, 0.7824], ["Si", 0.707, 0.7453, 0.3209], ["Si", 0.6827, 0.1308, 0.2732], ["Si", 0.7779, 0.5541, 0.0836], ["P", 0.252, 0.9099, 0.6039], ["P", 0.488, 0.8257, 0.3787], ["Si", 0.5067, 0.7525, 0.917], ["O", 0.139, 0.2585, 0.6529], ["O", 0.8414, 0.5343, 0.8119], ["O", 0.9965, 0.9723, 0.5512], ["Si", 0.7773, 0.3222, 0.4105], ["O", 0.4062, 0.6735, 0.8871], ["O", 0.2391, 0.1576, 0.8184], ["Si", 0.3378, 0.104, 0.7499], ["O", 0.6091, 0.0659, 0.3602], ["O", 0.2846, 0.0141, 0.6689], ["O", 0.9981, 0.0376, 0.9685], ["P", 0.9191, 0.4741, 0.8964], ["O", 0.828, 0.5553, 0.202], ["O", 0.9308, 0.8172, 0.6784], ["O", 0.7164, 0.1421, 0.0004], ["O", 0.0015, 0.7992, 0.433], ["O", 0.77, 0.0469, 0.2224], ["O", 0.8191, 0.9464, 0.9737], ["Si", 0.3818, 0.5427, 0.8912], ["Si", 0.5893, 0.4229, 0.9794], ["O", 0.6548, 0.4305, 0.8655], ["Si", 0.5978, 0.1775, 0.05], ["O", 0.5499, 0.7041, 0.0334], ["O", 0.4717, 0.4828, 0.9661], ["O", 0.9172, 0.978, 0.363], ["O", 0.4011, 0.1276, 0.3906], ["Si", 0.8282, 0.5387, 0.3326], ["O", 0.9329, 0.9436, 0.1441], ["O", 0.7766, 0.1802, 0.6536], ["O", 0.3364, 0.616, 0.5947], ["O", 0.2571, 0.241, 0.4737], ["Si", 0.2972, 0.5167, 0.6699], ["O", 0.0341, 0.1845, 0.8306], ["O", 0.4532, 0.2906, 0.499], ["O", 0.6118, 0.7929, 0.4002], ["O", 0.6034, 0.7417, 0.8267], ["P", 0.8105, 0.8539, 0.6431], ["O", 0.774, 0.9473, 0.7057], ["O", 0.7383, 0.7512, 0.6507], ["P", 0.936, 0.9264, 0.0184], ["O", 0.7484, 0.6798, 0.0459], ["O", 0.0962, 0.3909, 0.4852], ["Si", 0.5043, 0.058, 0.4366], ["O", 0.6694, 0.4804, 0.0682], ["O", 0.6575, 0.5703, 0.7068], ["O", 0.5663, 0.2974, 0.0078], ["O", 0.4212, 0.7407, 0.4472], ["O", 0.5312, 0.1022, 0.5577], ["O", 0.2557, 0.5248, 0.931], ["Si", 0.8495, 0.9492, 0.2499], ["O", 0.85, 0.1022, 0.8448], ["O", 0.7708, 0.6491, 0.3808], ["O", 0.1473, 0.8678, 0.67], ["O", 0.1587, 0.3567, 0.8445], ["O", 0.9912, 0.8295, 0.9807], ["Si", 0.7499, 0.0465, 0.9181], ["Si", 0.4058, 0.724, 0.5775], ["Si", 0.514, 0.0018, 0.9098], ["Si", 0.1566, 0.4884, 0.8505], ["O", 0.9463, 0.5132, 0.382], ["O", 0.4741, 0.8782, 0.9302], ["P", 0.9718, 0.0811, 0.8511], ["Si", 0.999, 0.3877, 0.3922], ["O", 0.751, 0.2255, 0.328], ["P", 0.3674, 0.2515, 0.4082], ["O", 0.8792, 0.5177, 0.0077], ["P", 0.6517, 0.7487, 0.0955], ["O", 0.7467, 0.4378, 0.3568], ["O", 0.4573, 0.8353, 0.2653], ["O", 0.6924, 0.3078, 0.5122], ["P", 0.7127, 0.2773, 0.6336], ["O", 0.3665, 0.3188, 0.3119], ["O", 0.9165, 0.3563, 0.8837], ["Si", 0.7269, 0.479, 0.7691], ["O", 0.0347, 0.5286, 0.8851], ["O", 0.6419, 0.6996, 0.213], ["O", 0.4299, 0.0478, 0.8206], ["O", 0.8994, 0.3198, 0.4551], ["O", 0.0274, 0.3359, 0.2797], ["O", 0.4753, 0.9302, 0.4516], ["O", 0.2342, 0.9263, 0.4886], ["Si", 0.4921, 0.2192, 0.6036], ["O", 0.341, 0.8245, 0.6368], ["O", 0.5249, 0.7194, 0.6308], ["O", 0.6056, 0.1786, 0.1796], ["Si", 0.6288, 0.6974, 0.7058], ["Si", 0.1886, 0.3274, 0.5493], ["P", 0.9431, 0.8984, 0.4587], ["O", 0.8242, 0.8745, 0.515], ["O", 0.7917, 0.8359, 0.2782], ["O", 0.5893, 0.2746, 0.6744], ["O", 0.1828, 0.5421, 0.7327], ["O", 0.3894, 0.2036, 0.6827], ["O", 0.2791, 0.4109, 0.5969], ["Si", 0.024, 0.9116, 0.6666]]}, "structure_after_r2scan": {"lattice_angstrom": [[11.958, -0.032, -0.004], [-0.032, 12.469, 0.247], [-0.004, 0.247, 12.467]], "sites_fractional": [["O", 0.0038, 0.009, 0.7604], ["O", 0.7397, 0.4092, 0.6579], ["O", 0.6533, 0.8629, 0.0819], ["O", 0.4955, 0.0812, 0.0058], ["O", 0.3909, 0.5042, 0.7588], ["O", 0.6301, 0.9926, 0.8705], ["Si", 0.1407, 0.2395, 0.7743], ["Si", 0.7049, 0.7485, 0.3176], ["Si", 0.6797, 0.1334, 0.2729], ["Si", 0.7751, 0.5527, 0.083], ["P", 0.2505, 0.9167, 0.5989], ["P", 0.4864, 0.8332, 0.3829], ["Si", 0.4964, 0.7506, 0.922], ["O", 0.1375, 0.2642, 0.6475], ["O", 0.8496, 0.509, 0.8118], ["O", 0.9924, 0.9769, 0.546], ["Si", 0.7822, 0.3199, 0.4001], ["O", 0.4008, 0.668, 0.8863], ["O", 0.2274, 0.1438, 0.8044], ["Si", 0.3355, 0.0982, 0.7442], ["O", 0.6191, 0.0711, 0.3727], ["O", 0.2924, 0.0229, 0.6484], ["O", 0.9966, 0.0402, 0.9599], ["P", 0.9174, 0.4623, 0.9131], ["O", 0.8153, 0.5449, 0.2035], ["O", 0.9202, 0.8332, 0.6841], ["O", 0.7088, 0.1274, 0.0068], ["O", 0.0124, 0.8003, 0.4449], ["O", 0.7731, 0.0529, 0.2288], ["O", 0.8191, 0.9392, 0.9761], ["Si", 0.3847, 0.538, 0.8842], ["Si", 0.5944, 0.4097, 0.9714], ["O", 0.6597, 0.405, 0.8575], ["Si", 0.587, 0.1657, 0.0511], ["O", 0.54, 0.6985, 0.0375], ["O", 0.48, 0.4764, 0.9525], ["O", 0.9254, 0.9715, 0.3579], ["O", 0.4079, 0.1332, 0.4023], ["Si", 0.8245, 0.5388, 0.3337], ["O", 0.9354, 0.9527, 0.1415], ["O", 0.8313, 0.2262, 0.6757], ["O", 0.3196, 0.6255, 0.5953], ["O", 0.2673, 0.2507, 0.4785], ["Si", 0.2931, 0.5189, 0.6677], ["O", 0.0196, 0.1915, 0.8222], ["O", 0.4711, 0.286, 0.5111], ["O", 0.6129, 0.7961, 0.3996], ["O", 0.5954, 0.7536, 0.8314], ["P", 0.7995, 0.8629, 0.6351], ["O", 0.753, 0.9608, 0.6756], ["O", 0.7306, 0.7588, 0.6552], ["P", 0.9411, 0.9296, 0.0194], ["O", 0.7424, 0.679, 0.0525], ["O", 0.0991, 0.3966, 0.4789], ["Si", 0.5107, 0.0586, 0.4469], ["O", 0.6731, 0.4727, 0.0549], ["O", 0.6574, 0.5802, 0.7354], ["O", 0.5649, 0.2883, 0.0109], ["O", 0.4184, 0.7477, 0.4522], ["O", 0.5365, 0.0922, 0.5683], ["O", 0.2599, 0.5085, 0.9275], ["Si", 0.8526, 0.9526, 0.2476], ["O", 0.8352, 0.0941, 0.843], ["O", 0.7718, 0.6514, 0.3742], ["O", 0.1453, 0.8831, 0.6734], ["O", 0.1647, 0.3432, 0.8413], ["O", 0.0028, 0.8357, 0.9904], ["Si", 0.7413, 0.0366, 0.9255], ["Si", 0.3985, 0.7282, 0.5803], ["Si", 0.5006, 0.9925, 0.9142], ["Si", 0.1589, 0.4719, 0.8509], ["O", 0.9475, 0.5159, 0.377], ["O", 0.4582, 0.8713, 0.9419], ["P", 0.962, 0.0854, 0.8453], ["Si", 0.0149, 0.3968, 0.3714], ["O", 0.736, 0.242, 0.3098], ["P", 0.3832, 0.2569, 0.419], ["O", 0.8806, 0.5344, 0.0054], ["P", 0.643, 0.7466, 0.0968], ["O", 0.7413, 0.4413, 0.373], ["O", 0.4525, 0.8503, 0.272], ["O", 0.7151, 0.2809, 0.5107], ["P", 0.7364, 0.286, 0.6332], ["O", 0.3939, 0.3266, 0.3241], ["O", 0.9042, 0.3471, 0.9314], ["Si", 0.7266, 0.4743, 0.7674], ["O", 0.0378, 0.5074, 0.893], ["O", 0.6328, 0.7038, 0.216], ["O", 0.416, 0.0295, 0.8201], ["O", 0.9128, 0.3131, 0.4191], ["O", 0.0641, 0.3697, 0.263], ["O", 0.4787, 0.9324, 0.4568], ["O", 0.2276, 0.9264, 0.485], ["Si", 0.5086, 0.2089, 0.6132], ["O", 0.3389, 0.8306, 0.636], ["O", 0.5172, 0.714, 0.6388], ["O", 0.5899, 0.1583, 0.1795], ["Si", 0.6227, 0.7029, 0.7173], ["Si", 0.192, 0.3353, 0.5458], ["P", 0.9478, 0.8965, 0.4585], ["O", 0.8234, 0.8688, 0.5083], ["O", 0.7904, 0.8397, 0.2707], ["O", 0.6162, 0.2522, 0.6782], ["O", 0.1764, 0.5303, 0.7333], ["O", 0.404, 0.2, 0.6945], ["O", 0.2842, 0.4167, 0.5948], ["Si", 0.0179, 0.9241, 0.6657]]}, "run_times": ["r²SCAN and HSE06 on the channel in our DFT code, 2 runs (3 to 12 atoms): 24 to 45 s each on 16 vCPUs (AMD EPYC, Intel Xeon).", "melt, quench and vibrations of the glass with PET-MAD, 6 runs (107 atoms): 1,689 to 2,292 s each on 4 vCPUs (AMD EPYC).", "r²SCAN relaxation of the glass in our DFT code, 6 runs (107 atoms): 137 to 376 s each on 16 vCPUs (AMD EPYC).", "levels of the glass in our DFT code, once with HSE06 and twice with dielectric-dependent PBE0, 6 runs (107 atoms): 205 to 397 s each on 16 vCPUs (AMD EPYC, Intel Xeon).", "melt and quench of the film with PET-MAD, 16 runs (138 atoms): 915 to 2,946 s each on 4 vCPUs (AMD EPYC, Intel Xeon).", "relaxation of the sheet on the film with PET-MAD and D3, 16 runs (174 atoms): 350 to 771 s each on 4 vCPUs (AMD EPYC).", "r²SCAN+rVV10 relaxation of the stack in our DFT code, 16 runs (174 atoms): 78 to 376 s each on 16 vCPUs (AMD EPYC, Intel Xeon)."]}